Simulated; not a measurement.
{"formula": "Sc6Cu2Ge", "space_group": "Immm", "property": "relaxed structure and formation energy", "method": {"name": "r²SCAN", "program": "dft", "known_error": "On alloys and other crystals with few anions or none in our tests, it missed measured formation enthalpies by 0.05 eV per atom and volumes by 1.5% on average. Its competing phases and elements may have used any of our builds. Put on one zero, their energies agreed within 0.13 meV per atom in nine of ten, but about one magnetic run in fifty ended in another state."}, "notes": ["The hull is built from a list of measured and predicted phases of these elements, in the same method. Most of those were relaxed by a learned potential and then loosely by DFT, which in a few left the potential's cell as it was.", "In our tests the cohesive energies of 22 transition metals missed by 0.4 eV per atom on average, and a compound carries its elements' errors in proportion.", "The states at the Fermi level are averaged over about 0.1 eV.", "A label such as Sc1 counts that element's sites, in the structure's order.", "The formation energy is relative to hcp Sc (ferromagnetic in r²SCAN, unlike the real metal; the moments lower that metal by about 40 meV per Sc atom), fcc Cu and diamond Ge.", "Our list of phases has no other structure of this formula, so none was compared."], "values": {"formation_energy_eV_per_atom": -0.318, "energy_above_hull_meV_per_atom": 92, "cohesive_energy_eV_per_atom": 4.3, "band_gap_eV": 0.0, "states_at_fermi_level_per_eV_per_atom": 0.79, "unenhanced_sommerfeld_coefficient_mJ_per_K2_per_mol_of_atoms": 1.85, "density_g_per_cm3": 4.29, "volume_Å3_per_atom": 20.21, "magnetic_order": "none", "dimensions_of_bonding": 3, "is_polar": false, "nearest_neighbours_Å": {"Cu–Cu": 2.36, "Sc–Cu": 2.57, "Sc–Ge": 2.82}, "neighbours": {"Sc1": "2 Cu at 2.59 and 2.94 Å, 2 Ge at 2.82 and 3.02 Å and 9 Sc at 3.25 to 3.58 Å", "Sc2": "3 Cu (1 at 2.57 and 2 at 2.76 Å), 1 Ge at 3.06 Å and 9 Sc at 3.25 to 3.38 Å", "Sc3": "3 Cu (2 at 2.80 and 1 at 2.93 Å), 2 Ge at 2.94 and 3.46 Å and 9 Sc at 3.22 to 3.38 Å", "Cu1": "1 Cu at 2.53 Å, 8 Sc (2 at 2.59, 4 at 2.76 and 2 at 2.93 Å) and 1 Ge at 3.19 Å", "Cu2": "1 Cu at 2.36 Å and 8 Sc (2 at 2.57, 4 at 2.80 and 2 at 2.94 Å)", "Ge1": "12 Sc (4 at 3.02, 4 at 3.06 and 4 at 3.46 Å) [icosahedron]", "Ge2": "8 Sc (4 at 2.82 and 4 at 2.94 Å) and 2 Cu at 3.19 Å"}, "lowest_mixture_of_other_formulas": [{"formula": "Sc2Cu", "space_group": "Pnma", "share_of_atoms": 0.667, "formation_energy_eV_per_atom": -0.205, "structure_is_by_analogy": true}, {"formula": "Sc5Ge3", "space_group": "P6_3/mcm", "share_of_atoms": 0.296, "formation_energy_eV_per_atom": -0.919, "structure_is_from": "the Materials Project"}, {"formula": "Sc", "share_of_atoms": 0.037}], "energy_above_that_mixture_meV_per_atom": 92}, "structure": {"cell": {"a": 8.871, "b": 8.908, "c": 9.208}, "sites": [["Sc", "8l", 0, 0.2992, 0.2361], ["Sc", "8m", 0.2076, 0, 0.1769], ["Sc", "8n", 0.2778, 0.3195, 0], ["Cu", "4g", 0, 0.142, 0], ["Cu", "4i", 0, 0, 0.3717], ["Ge", "2b", 0, 0.5, 0.5], ["Ge", "2d", 0.5, 0, 0.5]], "relaxed_in": "r²SCAN", "before_relaxation": {"source": "a guess, made by putting other elements into a known structure and scaling its cell", "space_group": "Immm", "cell": {"a": 8.637, "b": 9.048, "c": 9.515}, "sites": [["Sc", "8l", 0, 0.3019, 0.2352], ["Sc", "8m", 0.1921, 0, 0.1779], ["Sc", "8n", 0.2856, 0.3144, 0], ["Cu", "4g", 0, 0.1502, 0], ["Cu", "4i", 0, 0, 0.3818], ["Ge", "2b", 0, 0.5, 0.5], ["Ge", "2d", 0.5, 0, 0.5]]}}, "notes_on_the_results": {"notes": ["DFT reaches this structure both by itself and after a learned potential has taken the relaxation's first steps. No distortion of lower symmetry was looked for, except any that an order of spins or orbitals brings, so the crystal may be unstable against one.", "Weak moments appear on a coarse mesh of k-points, but the finest leaves only a net 0.46 μB in its cell of 18 atoms, which counts as a trace."]}, "run_times": {"relaxation_and_ground_state": ["The learned potential PET-MAD, first guess at the structure, which DFT may not use (18 atoms): 11 s on 4 vCPUs (AMD EPYC).", "r²SCAN single point, 3 runs (18 atoms): from 21 s (5×5×5 k-mesh, light settings) to 73 s (3×3×3 k-mesh, spin-polarised) on 4 vCPUs (Intel Xeon), summing to 2.4 min.", "r²SCAN single point, 8 runs (18 atoms, spin-polarised): from 11 s (5×5×5 k-mesh, light settings) to 44 s (256 k-points) on 16 vCPUs (AMD EPYC), summing to 3.6 min.", "r²SCAN relaxation, 2 runs (18 atoms, 7 steps): 9 s (45 k-points) and 97 s (108 k-points, spin-polarised) on 16 vCPUs.", "r²SCAN single point with band energies (18 atoms, 5×5×5 k-mesh, bands at 102 k-points): 15 s on 16 vCPUs (AMD EPYC).", "Together these used 1.7 vCPU-hours."]}}